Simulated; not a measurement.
{"material": "amorphous SiO₂/largely crystalline HfO₂ with an oxide layer of 75% Ta and 25% In", "family": "dipole layers between amorphous silica and largely crystalline hafnia", "design": {"dopant": "In", "codopant": "Ta", "share": 75}, "added_cations_1e14_per_cm2": {"In": 1.81, "Ta": 5.44}, "method": "Learned potentials made this structure. NEP89 quenched the two films, and PET-MAD relaxed them, and then, with every mass set to 25 u, melted the middle of the stack at 5000 K, held it at 3200 K for 4.5 ps, cooled it to 1400 K in 9 ps and then to 100 K, and relaxed it. r²SCAN at 500 eV (PAW, Γ point, dipole correction) then relaxed it for up to 12 steps, towards 0.12 eV/Å. Atoms tagged 0 stayed where the potentials put them, and those tagged 2 moved as one body. The undoped stacks' and crystalline oxides' values were calculated beforehand in the DFT code, with the same PAW files. A threshold shift is the vacuum step of a blank, which is the same stack with a layer of HfO₂, less this stack's.", "check_against_measurements": "This method missed its check: for six elements, differences between mean shifts were 0.32 V off, where 0.25 was allowed and predicting no change gives 0.44. That supports a large change's direction, and not its size. The other quantities are unchecked. No measured shift was compared for In.", "limits": "There is no silicon channel, gate metal or fixed charge, and the layer was put at the interface by hand. The potentials have no explicit long-range electrostatics. PET-MAD's energies favour large dipoles more than r²SCAN's do, so it probably exaggerates differences between layers. The slab's free faces can set its gap. The melt's height is fixed by an assumed volume for each oxide, which the added thickness mostly repeats.", "note": "This is one small glass. Its step scatters from glass to glass by 0.6 to 1.2 V, depending on the layer, so only the mean of many is a prediction. A state's shares are as the DFT code divides it among the atoms, and another division would give other shares.", "zero_of_the_shifts": "The blank only adds HfO₂ to HfO₂, which should shift nothing, yet its vacuum step lies 0.26 ± 0.05 V from that of the stack with no layer, for an unknown cause. So the zero of these shifts is unsure by about that much, and those from the blank were mostly more negative than the measured ones. This layer's mean shift is negative from the blank and positive from the stack with no layer, so the calculation doesn't show which way it moves a threshold.", "threshold_shift_of_all_cells_V": {"mean": -0.148, "standard_error": 0.063, "cells": 125, "mean_from_the_stack_with_no_layer": 0.108}, "r2SCAN": {"vacuum_step_hafnia_less_silica_eV": -0.596, "slab_gap_eV": 3.324, "highest_filled_state_shares": {"Si": 0.0, "O": 0.94, "Hf": 0.06, "Ta": 0.0, "In": 0.0}, "lowest_empty_state_shares": {"Si": 0.01, "O": 0.37, "Hf": 0.03, "Ta": 0.5, "In": 0.09}, "threshold_shift_V": -1.379, "largest_force_left_eV_per_angstrom": 0.065, "dopants": {"In": {"effective_coordination_number": 4.42, "oxygen_bond_angstrom": 2.104, "share_of_its_oxygens_on_Si": 0.11, "share_of_its_oxygens_on_Hf": 0.67}, "Ta": {"effective_coordination_number": 4.59, "oxygen_bond_angstrom": 1.923, "share_of_its_oxygens_on_Si": 0.32, "share_of_its_oxygens_on_Hf": 0.44}}, "Si_O_Si_bridges": 43, "oxygens_on_one_Si": 10, "O_O_bonds": 0}, "structure_from_the_learned_potentials": {"cell_angstrom": [10.5, 10.5, 30.0], "elements": "Si Si O O O Si O Si Si O O Si O O Si O O O O O O Si O O Si Si Si Si O O O Si O O O O Si O Si O O O O O Si O O O Si O O Si O Si O O Si O O O Si O Si O O O O O Si O Si O O O O Hf O Hf O Hf O O Hf O Hf Hf O O Hf O O O Hf O Hf O Hf O O O Hf O Hf O Hf Hf O Hf O O O O O O O O O O O O Hf O O O O Hf Hf O O Hf O O O Hf Hf Hf O Hf O O Hf O O O O Ta In O O O O O O O O Ta In O Ta Ta Ta O O Ta O O O O O O", "tags": "01101100010001111011011010111101100111011111110010010011101000001100010021211111222212222112121221111122111221211121212122121212122221222111221111111111111111111111111111", "positions_angstrom": [[5.265, 9.789, 6.448], [7.408, 5.865, 9.48], [2.088, 7.698, 17.389], [4.364, 3.748, 6.853], [8.292, 2.784, 9.74], [0.209, 4.625, 12.749], [2.082, 4.79, 7.503], [4.171, 7.804, 8.461], [0.012, 1.104, 7.175], [4.042, 8.086, 10.008], [4.382, 6.175, 8.181], [0.307, 8.926, 6.183], [2.952, 1.602, 7.658], [8.842, 10.256, 11.663], [9.595, 8.817, 11.465], [8.258, 2.001, 12.967], [6.355, 3.716, 13.64], [5.263, 8.869, 7.825], [0.351, 2.111, 15.802], [0.713, 9.12, 11.481], [6.665, 4.502, 8.973], [3.83, 8.82, 13.183], [1.825, 2.938, 9.371], [0.81, 10.486, 6.286], [8.594, 0.033, 15.606], [8.231, 9.89, 6.42], [8.621, 6.732, 13.733], [4.986, 7.269, 11.045], [5.243, 4.331, 16.455], [2.619, 0.264, 15.969], [0.596, 0.721, 8.673], [6.54, 2.325, 12.818], [0.498, 1.044, 12.338], [3.448, 6.298, 5.812], [4.139, 8.991, 5.522], [9.057, 7.913, 12.695], [1.606, 10.477, 11.702], [6.231, 2.676, 11.24], [2.056, 1.378, 8.991], [2.854, 10.069, 12.732], [9.254, 8.195, 10.024], [6.955, 6.624, 13.931], [6.364, 6.852, 10.285], [5.54, 1.264, 13.498], [9.364, 3.988, 10.174], [4.573, 9.365, 14.553], [1.498, 8.148, 5.392], [10.365, 4.466, 8.98], [9.405, 0.783, 12.781], [6.758, 9.815, 5.761], [2.825, 8.132, 7.603], [6.603, 3.019, 9.686], [8.307, 6.558, 8.272], [2.994, 7.885, 5.995], [10.316, 3.704, 11.466], [2.404, 0.563, 10.38], [3.177, 5.937, 12.883], [8.932, 0.849, 6.812], [9.35, 5.446, 13.05], [9.318, 9.075, 5.494], [3.603, 5.219, 7.073], [0.397, 2.699, 7.064], [4.455, 2.186, 7.459], [5.073, 0.924, 6.622], [4.098, 6.003, 11.527], [8.475, 5.296, 10.555], [5.297, 2.321, 8.858], [10.45, 8.149, 7.602], [1.056, 3.74, 8.173], [5.094, 8.367, 12.245], [9.045, 8.014, 8.431], [8.076, 9.159, 7.853], [2.206, 5.745, 24.548], [2.094, 7.144, 20.393], [9.201, 5.744, 24.545], [9.051, 8.807, 19.039], [9.278, 6.797, 15.212], [4.063, 5.952, 20.443], [9.725, 7.242, 17.816], [7.44, 1.0, 20.496], [9.194, 2.935, 24.604], [2.2, 0.494, 24.554], [0.452, 1.786, 24.182], [0.456, 0.532, 22.599], [9.092, 3.163, 15.316], [9.208, 9.624, 23.085], [9.206, 0.496, 24.556], [0.452, 3.259, 22.796], [3.953, 7.034, 24.18], [9.252, 1.993, 20.638], [4.171, 7.388, 18.785], [5.703, 8.184, 24.607], [7.399, 6.086, 20.444], [5.699, 0.494, 24.541], [2.433, 8.732, 19.232], [7.461, 0.527, 22.598], [2.204, 4.372, 23.077], [0.502, 4.626, 19.121], [2.346, 4.617, 20.957], [2.169, 1.894, 20.673], [2.173, 3.336, 19.223], [5.716, 9.965, 20.986], [9.199, 4.37, 23.079], [7.439, 5.781, 22.598], [0.433, 5.988, 20.564], [4.093, 1.013, 20.562], [8.081, 1.568, 15.827], [5.696, 4.374, 23.081], [2.206, 2.936, 24.605], [9.106, 4.663, 20.919], [2.203, 8.187, 24.606], [7.413, 9.477, 15.25], [7.377, 7.633, 19.064], [5.791, 1.955, 20.886], [7.458, 8.505, 22.795], [9.3, 9.904, 20.833], [5.699, 5.742, 24.559], [7.421, 10.112, 19.011], [3.941, 0.525, 22.593], [2.365, 2.887, 17.197], [5.704, 9.616, 23.077], [5.696, 2.934, 24.605], [2.092, 9.834, 20.974], [3.954, 8.501, 22.788], [5.153, 1.43, 16.371], [3.948, 1.785, 24.174], [9.232, 3.462, 19.16], [3.95, 3.249, 22.78], [7.967, 5.139, 18.645], [7.453, 7.034, 24.182], [0.456, 8.505, 22.785], [0.458, 5.782, 22.593], [7.446, 3.254, 22.786], [0.465, 0.71, 20.484], [0.456, 7.038, 24.176], [2.205, 9.622, 23.079], [3.958, 5.778, 22.596], [5.73, 8.789, 19.353], [4.059, 2.491, 19.094], [0.313, 3.752, 14.125], [7.449, 1.788, 24.176], [9.208, 8.184, 24.608], [5.724, 4.803, 20.747], [5.542, 9.11, 17.243], [9.403, 7.251, 20.452], [3.259, 6.33, 17.108], [5.666, 2.838, 17.874], [0.666, 9.781, 18.845], [3.153, 2.504, 14.501], [0.428, 1.996, 18.751], [9.461, 10.045, 16.887], [9.53, 0.113, 14.252], [5.641, 7.283, 20.797], [3.338, 5.081, 18.586], [1.682, 5.32, 12.605], [5.865, 5.086, 14.864], [0.844, 0.548, 17.081], [2.932, 7.485, 13.382], [6.023, 8.288, 15.769], [8.702, 5.997, 16.937], [1.856, 3.358, 15.534], [2.181, 5.222, 15.961], [4.6, 6.838, 15.786], [4.126, 0.884, 15.027], [7.47, 2.446, 18.784], [7.001, 6.87, 16.571], [3.948, 10.046, 19.125], [4.139, 5.143, 13.901], [7.712, 4.605, 15.526], [9.644, 4.189, 16.958]]}, "structure_after_r2SCAN": {"cell_angstrom": [10.5, 10.5, 30.0], "elements": "Si Si O O O Si O Si Si O O Si O O Si O O O O O O Si O O Si Si Si Si O O O Si O O O O Si O Si O O O O O Si O O O Si O O Si O Si O O Si O O O Si O Si O O O O O Si O Si O O O O Hf O Hf O Hf O O Hf O Hf Hf O O Hf O O O Hf O Hf O Hf O O O Hf O Hf O Hf Hf O Hf O O O O O O O O O O O O Hf O O O O Hf Hf O O Hf O O O Hf Hf Hf O Hf O O Hf O O O O Ta In O O O O O O O O Ta In O Ta Ta Ta O O Ta O O O O O O", "tags": "01101100010001111011011010111101100111011111110010010011101000001100010021211111222212222112121221111122111221211121212122121212122221222111221111111111111111111111111111", "positions_angstrom": [[5.265, 9.789, 6.448], [7.44, 5.845, 9.467], [2.474, 7.724, 17.244], [4.364, 3.748, 6.853], [8.332, 2.773, 9.664], [0.428, 4.626, 12.632], [2.082, 4.79, 7.503], [4.171, 7.804, 8.461], [0.012, 1.104, 7.175], [4.07, 8.088, 10.008], [4.382, 6.175, 8.181], [0.307, 8.926, 6.183], [2.952, 1.602, 7.658], [9.043, 10.346, 11.536], [9.744, 8.879, 11.389], [8.477, 2.028, 12.877], [6.596, 3.702, 13.536], [5.263, 8.869, 7.825], [0.675, 2.118, 15.683], [0.869, 9.122, 11.388], [6.665, 4.502, 8.973], [4.012, 8.787, 13.151], [1.818, 2.934, 9.37], [0.81, 10.486, 6.286], [8.915, -0.001, 15.485], [8.231, 9.89, 6.42], [8.901, 6.792, 13.621], [5.091, 7.284, 10.987], [5.614, 4.347, 16.358], [2.958, 0.231, 15.899], [0.596, 0.721, 8.673], [6.763, 2.305, 12.745], [0.729, 1.075, 12.227], [3.448, 6.298, 5.812], [4.139, 8.991, 5.522], [9.21, 8.06, 12.661], [1.789, 10.449, 11.64], [6.338, 2.623, 11.195], [2.056, 1.378, 8.991], [3.026, 10.009, 12.657], [9.319, 8.195, 10.005], [7.245, 6.641, 13.83], [6.45, 6.91, 10.199], [5.815, 1.207, 13.428], [9.385, 3.962, 10.167], [4.82, 9.349, 14.473], [1.498, 8.148, 5.392], [10.365, 4.466, 8.98], [9.638, 0.836, 12.666], [6.758, 9.815, 5.761], [2.825, 8.132, 7.603], [6.639, 3.003, 9.646], [8.307, 6.558, 8.272], [2.994, 7.885, 5.995], [10.395, 3.672, 11.416], [2.54, 0.536, 10.301], [3.41, 5.882, 12.83], [8.932, 0.849, 6.812], [9.685, 5.612, 12.835], [9.318, 9.075, 5.494], [3.603, 5.219, 7.073], [0.397, 2.699, 7.064], [4.455, 2.186, 7.459], [5.073, 0.924, 6.622], [4.279, 5.974, 11.448], [8.474, 5.25, 10.559], [5.297, 2.321, 8.858], [10.45, 8.149, 7.602], [1.056, 3.74, 8.173], [5.262, 8.359, 12.185], [9.045, 8.014, 8.431], [8.076, 9.159, 7.853], [2.687, 5.813, 24.365], [2.562, 7.192, 20.215], [9.682, 5.813, 24.361], [9.505, 8.832, 18.856], [9.599, 6.813, 15.072], [4.52, 5.991, 20.257], [10.136, 7.226, 17.635], [7.91, 1.023, 20.307], [9.676, 3.003, 24.421], [2.681, 0.562, 24.371], [0.934, 1.854, 23.999], [0.937, 0.601, 22.415], [9.375, 3.112, 15.231], [9.689, 9.692, 22.901], [9.687, 0.564, 24.372], [0.933, 3.327, 22.612], [4.434, 7.102, 23.997], [9.715, 2.042, 20.481], [4.609, 7.416, 18.588], [6.184, 8.252, 24.424], [7.854, 6.13, 20.275], [6.18, 0.562, 24.357], [2.891, 8.771, 19.051], [7.942, 0.595, 22.414], [2.685, 4.44, 22.893], [0.951, 4.662, 18.931], [2.804, 4.668, 20.772], [2.618, 1.94, 20.515], [2.609, 3.36, 19.057], [6.195, 10.014, 20.801], [9.68, 4.438, 22.895], [7.92, 5.849, 22.415], [0.905, 6.025, 20.382], [4.544, 1.042, 20.376], [8.374, 1.511, 15.764], [6.177, 4.442, 22.897], [2.687, 3.005, 24.422], [9.586, 4.723, 20.745], [2.684, 8.255, 24.423], [7.776, 9.43, 15.05], [7.833, 7.656, 18.896], [6.256, 1.997, 20.622], [7.939, 8.573, 22.612], [9.752, 9.953, 20.652], [6.18, 5.81, 24.375], [7.876, 10.131, 18.82], [4.422, 0.593, 22.41], [2.735, 2.938, 17.015], [6.185, 9.684, 22.894], [6.177, 3.003, 24.422], [2.574, 9.888, 20.78], [4.436, 8.569, 22.604], [5.497, 1.462, 16.264], [4.429, 1.853, 23.991], [9.69, 3.5, 19.01], [4.432, 3.317, 22.596], [8.369, 5.146, 18.507], [7.934, 7.102, 23.999], [0.937, 8.573, 22.602], [0.939, 5.85, 22.41], [7.927, 3.323, 22.602], [0.922, 0.749, 20.319], [0.937, 7.106, 23.993], [2.686, 9.691, 22.895], [4.439, 5.846, 22.413], [6.188, 8.82, 19.172], [4.469, 2.501, 18.895], [0.506, 3.776, 14.016], [7.93, 1.856, 23.993], [9.69, 8.253, 24.424], [6.185, 4.846, 20.562], [5.969, 9.133, 17.065], [9.896, 7.302, 20.256], [3.622, 6.344, 16.951], [6.129, 2.848, 17.758], [1.096, 9.795, 18.682], [3.42, 2.458, 14.374], [0.868, 2.012, 18.588], [9.828, 9.988, 16.724], [9.829, 0.17, 14.126], [6.084, 7.329, 20.612], [3.757, 5.103, 18.412], [1.943, 5.227, 12.494], [6.176, 5.093, 14.759], [1.184, 0.544, 16.927], [3.143, 7.428, 13.346], [6.376, 8.267, 15.596], [9.069, 6.009, 16.792], [2.151, 3.392, 15.386], [2.51, 5.26, 15.811], [4.956, 6.82, 15.602], [4.444, 0.89, 14.956], [7.969, 2.446, 18.581], [7.339, 6.863, 16.444], [4.415, 10.073, 18.945], [4.404, 5.09, 13.813], [8.048, 4.601, 15.361], [10.002, 4.202, 16.804]]}, "run_times": ["melt and quench of 2 cells with the learned potential PET-MAD, 64 runs (170 atoms): 2,376 to 5,275 s each on 4 vCPUs (AMD EPYC, Intel Xeon).", "r²SCAN relaxation, 128 runs (170 atoms): 103 to 959 s each on 16 vCPUs (AMD EPYC, Intel Xeon).", "HSE06 single point, 4 runs (170 atoms): 453 to 756 s each on 16 vCPUs (AMD EPYC, Intel Xeon)."]}